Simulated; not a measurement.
{"formula": "HgAt2O6", "space_group": "P2_1", "property": "electric field gradients and quadrupole couplings", "method": {"name": "r²SCAN", "program": "dft", "known_error": "These runs use's own PAW data, which differ from the ground state's."}, "notes": ["The gradients are for atoms at rest. Vzz is the tensor's principal value of largest size. A coupling is the size of eQVzz/h, for the isotope's tabulated quadrupole moment Q (Stone, IAEA, INDC(NDS)-0833, 2021). A site's number counts its element's sites in the structure's order.", "Spin–orbit coupling is left out, which can move the gradients at and beside Hg and At. In our tests it moved some heavy elements' by next to nothing, and Bi's in Bi₂Se₃ by over half.", "We haven't compared a gradient at Hg, At1 and At2 with measurement, so the known error doesn't cover it.", "The remaining notes are on the crystal's structure and ground state.", "Nearly all the compounds of At from which the hull is built are copies of like elements' compounds, so a missing competing phase is likelier than usual.", "Spin–orbit coupling, left out unless a result names it, is strong in At. In our r²SCAN tests it raised four astatides' formation energies by 0.2 eV per At atom, lowered KAtF₄'s by as much, and narrowed the astatides' gaps by up to 0.9 eV.", "The gap in r²SCAN is typically 20 to 30% too narrow, by our tests.", "With spin–orbit coupling a gap in r²SCAN is usually too narrow, so it needn't be nearer the real one than the gap without."], "caution": "Some of these results are doubtful; see the notes after them.", "values": {"sites": {"Hg": {"Vzz_1e21_V_per_m2": -26.0, "asymmetry": 0.1, "Vzz_axis": "at 21° to its shortest bond (to O)", "isotope": "201Hg", "quadrupole_coupling_size_MHz": 244, "highest_NQR_line_MHz": 122}, "At1": {"Vzz_1e21_V_per_m2": -65.4, "asymmetry": 0.2}, "At2": {"Vzz_1e21_V_per_m2": -68.3, "asymmetry": 0.06}, "O1": {"Vzz_1e21_V_per_m2": 14.2, "asymmetry": 0.33, "isotope": "17O", "quadrupole_coupling_size_MHz": 8.77, "highest_NQR_line_MHz": 2.58}, "O2": {"Vzz_1e21_V_per_m2": 12.7, "asymmetry": 0.75, "isotope": "17O", "quadrupole_coupling_size_MHz": 7.87, "highest_NQR_line_MHz": 2.17}, "O3": {"Vzz_1e21_V_per_m2": -10.9, "asymmetry": 0.95, "isotope": "17O", "quadrupole_coupling_size_MHz": 6.73, "highest_NQR_line_MHz": 1.8}, "O4": {"Vzz_1e21_V_per_m2": 9.66, "asymmetry": 0.18, "isotope": "17O", "quadrupole_coupling_size_MHz": 5.98, "highest_NQR_line_MHz": 1.78}, "O5": {"Vzz_1e21_V_per_m2": 11.5, "asymmetry": 0.55, "isotope": "17O", "quadrupole_coupling_size_MHz": 7.13, "highest_NQR_line_MHz": 2.03}, "O6": {"Vzz_1e21_V_per_m2": 11.1, "asymmetry": 0.22, "isotope": "17O", "quadrupole_coupling_size_MHz": 6.89, "highest_NQR_line_MHz": 2.05}}}, "structure": {"cell": {"a": 5.709, "b": 5.522, "c": 8.894, "beta": 101.16}, "sites": [["Hg", "2a", 0.078, 0, 0.167], ["At", "2a", 0.2707, 0.4701, 0.554], ["At", "2a", 0.4751, 0.5124, 0.1588], ["O", "2a", 0.018, 0.6959, 0.5784], ["O", "2a", 0.1684, 0.351, 0.0779], ["O", "2a", 0.2085, 0.3078, 0.7436], ["O", "2a", 0.3501, 0.6889, 0.327], ["O", "2a", 0.3524, 0.7847, 0.0191], ["O", "2a", 0.4817, 0.1983, 0.3407]], "relaxed_in": "r²SCAN", "starting_structure": "a guess, made by putting other elements into another crystal's structure, with its cell estimated from like compounds, by learned potentials and a fit to DFT's volumes"}, "ground_state": {"method": "r²SCAN", "program": "dft", "energy_above_hull_meV_per_atom": 0, "magnetic_order": "none"}, "notes_on_the_results": {"notes": ["Among the atoms of Hg, Vzz lies along 2 different directions.", "Where the asymmetry is near 1, Vzz's sign and axis say little."]}, "run_times": {"this_property": ["r²SCAN single point with electric field gradients (18 atoms, 160 k-points): 84 s on 4 vCPUs (Intel Xeon)."]}}